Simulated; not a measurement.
{"series": "recombinative desorption, as the cover of the other sites changes (reaction: Cl* + H* → HCl(g); crystal: Ge; face: (001)-2×1; at neighbouring atoms of two dimers in one row (Ge–Cl and Sn–H))", "what_changes": "the cover of the other sites", "about": "These values are gathered from the members' own records, and the series may have further members that aren't given here. A pair of members is compared in the methods that have both. The methods disagree on it if two put it in opposite orders, each by more than any stated margin, and it's otherwise too close to tell if one is within that margin. Signs are counted likewise. A percentage is null where the mean size is within the margin. Agreement between methods doesn't show that they're right.", "quantities": [{"quantity": "the reaction energy, in eV", "methods_and_checks": ["Plane-wave PAW DFT on slabs in the DFT code, with no zero-point terms. A learned potential proposed the structures, r²SCAN+rVV10 converged them, and any other method is a single point on those. This sort of step missed our check against measurements. Against 6 measured barriers to the desorption of H₂ from Si, Ge and diamond, and of HCl and HBr from Ge, with zero-point terms added and the lowest of our mechanisms for each, r²SCAN+rVV10 was off by 0.33 eV on average (15% of their mean size), and too high in 4. On the same structures the error was 0.34 eV (15%) in HSE06-D3(BJ), 0.43 eV (19%) in rev-vdW-DF2, 0.49 eV (21%) in RPBE. Of 8 differences over 0.3 eV between those cases, r²SCAN+rVV10 had the right sign in 8, and was off by 0.63 eV (39%) on average. Most of the references rest on desorption peaks with an assumed prefactor, and are uncertain by about 15%. The largest misses, on diamond, are each for one mechanism. RPBE has no dispersion term, so can put a state that dispersion binds, as it does a large adsorbed molecule, far too high. The methods' agreement is therefore also counted without it."], "members": [{"member": "H", "r²SCAN+rVV10": 1.94, "HSE06-D3(BJ)": 1.95, "rev-vdW-DF2": 1.52, "RPBE": 1.24}, {"member": "none", "r²SCAN+rVV10": 1.37, "HSE06-D3(BJ)": 1.32, "rev-vdW-DF2": 1.06, "RPBE": 0.72}], "agreement": {"margin": 0.03, "all methods but RPBE": {"on_each_member's_sign": {"agree": 2, "disagree": 0}, "on_each_pair's_order": {"agree": 1, "disagree": 0}}, "all methods": {"on_each_member's_sign": {"agree": 2, "disagree": 0}, "on_each_pair's_order": {"agree": 1, "disagree": 0}}, "HSE06-D3(BJ) against r²SCAN+rVV10": {"on_each_member's_sign": {"agree": 2, "disagree": 0}, "on_each_pair's_order": {"agree": 1, "disagree": 0}, "mean_difference": -0.02, "mean_absolute_difference_as_percent_of_the_mean_size": 1.8, "mean_absolute_difference_in_changes_between_members_as_percent_of_their_mean_size": 10.5}, "rev-vdW-DF2 against r²SCAN+rVV10": {"on_each_member's_sign": {"agree": 2, "disagree": 0}, "on_each_pair's_order": {"agree": 1, "disagree": 0}, "mean_difference": -0.365, "mean_absolute_difference_as_percent_of_the_mean_size": 22.1, "mean_absolute_difference_in_changes_between_members_as_percent_of_their_mean_size": 19.3}, "RPBE against r²SCAN+rVV10": {"on_each_member's_sign": {"agree": 2, "disagree": 0}, "on_each_pair's_order": {"agree": 1, "disagree": 0}, "mean_difference": -0.675, "mean_absolute_difference_as_percent_of_the_mean_size": 40.8, "mean_absolute_difference_in_changes_between_members_as_percent_of_their_mean_size": 8.8}}}]}